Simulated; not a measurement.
{"material": "amorphous Ge₂₂In₁₃Se₆₅", "nominal_atomic_percent": {"Ge": 22.0, "In": 13.0, "Se": 65.0}, "how_its_cells_were_made": "A learned potential (a NEP) cooled 6 melts of about 100 atoms (starting temperature 1200 K) at 0.7 K/ps, under 0.3 GPa, and another, PET-MAD, annealed them. VASP, in r²SCAN+rVV10 without spin, then relaxed each glass's atoms and volume at 0 K. The melts were cooled under a load, which was chosen to bring six trial glasses near their measured densities. So fast a quench leaves more disorder than a real glass has, and the composition may really crystallise or unmix.", "cell": "Number 6 of 6. One cell's values scatter about the glass's.", "atoms_in_the_cell": {"Ge": 22, "In": 12, "Se": 64}, "structure": {"method": "A learned potential's quench, last relaxed in r²SCAN+rVV10 by our DFT code.", "cubic_cell_side_angstrom": 14.295, "positions_angstrom": {"Ge": [[6.44, 12.26, 8.05], [12.13, 9.11, 6.36], [0.08, 4.29, 5.57], [1.69, 1.67, 3.74], [13.15, 12.39, 6.51], [13.16, 8.76, 0.0], [6.66, 9.32, 9.96], [10.71, 11.26, 0.21], [4.76, 7.94, 2.76], [12.77, 10.74, 3.16], [11.06, 6.0, 5.24], [5.05, 11.29, 2.01], [6.04, 1.66, 7.13], [6.09, 5.35, 0.65], [3.41, 7.96, 8.52], [10.8, 0.26, 8.63], [7.21, 6.31, 11.65], [5.01, 4.64, 8.91], [0.28, 10.03, 8.87], [3.02, 0.27, 11.82], [12.73, 5.11, 14.07], [7.6, 12.94, 1.27]], "In": [[8.74, 2.19, 0.32], [9.4, 12.45, 4.86], [3.98, 13.66, 4.97], [13.04, 3.12, 10.53], [4.79, 2.97, 12.82], [1.89, 6.67, 0.63], [10.68, 3.03, 6.62], [1.72, 0.82, 0.5], [14.29, 13.44, 10.34], [10.78, 14.22, 12.31], [3.97, 10.01, 5.68], [12.28, 3.46, 3.04]], "Se": [[13.22, 5.83, 4.04], [8.93, 1.69, 12.19], [13.44, 11.06, 10.63], [9.0, 8.99, 10.0], [5.34, 0.59, 11.95], [10.18, 8.19, 5.34], [11.9, 6.97, 1.02], [13.13, 0.04, 7.94], [0.94, 11.48, 7.1], [7.69, 3.39, 7.39], [5.67, 8.48, 7.95], [5.7, 8.12, 11.74], [10.71, 2.51, 9.37], [11.25, 11.15, 7.18], [11.16, 5.43, 7.48], [0.48, 4.47, 0.76], [0.76, 8.13, 13.08], [13.23, 8.11, 8.22], [3.24, 5.93, 9.76], [11.39, 9.62, 12.94], [3.53, 1.14, 2.37], [6.2, 2.98, 0.81], [4.89, 9.27, 0.78], [2.0, 3.97, 4.23], [8.85, 0.43, 2.21], [2.31, 9.45, 9.99], [6.51, 5.44, 7.26], [6.16, 11.56, 10.34], [13.75, 9.21, 4.66], [2.46, 7.98, 6.38], [2.36, 14.09, 9.64], [2.18, 2.42, 12.66], [9.84, 4.25, 4.19], [11.38, 3.22, 0.61], [8.08, 6.03, 13.83], [6.15, 6.02, 2.86], [13.02, 2.32, 5.41], [12.41, 5.34, 11.76], [1.98, 13.02, 13.31], [6.43, 4.12, 10.89], [8.53, 11.75, 13.71], [14.25, 10.43, 1.35], [4.18, 12.15, 7.23], [4.14, 5.71, 13.65], [12.98, 12.93, 4.19], [6.05, 0.88, 4.93], [12.0, 13.2, 0.07], [1.75, 0.43, 5.72], [5.96, 8.89, 4.54], [4.06, 2.65, 8.06], [0.6, 5.07, 7.73], [10.57, 10.24, 2.4], [13.29, 0.96, 11.97], [9.72, 0.55, 6.54], [8.92, 6.64, 10.06], [2.48, 7.42, 3.04], [3.17, 11.57, 3.51], [14.12, 1.25, 2.28], [6.85, 0.18, 8.78], [7.87, 10.97, 6.84], [7.17, 11.47, 3.1], [5.33, 13.07, 0.45], [0.73, 3.01, 8.83], [10.11, 12.92, 10.11]]}}, "density": {"method": "The volume that VASP's r²SCAN+rVV10 gave after the learned potential's quench.", "known_error": "It was about 4% under the measured density in 32 chalcogenide glasses and films.", "g_per_cm3": 4.56}, "thermal_conductivity": {"method": "Calculated by the harmonic theory of Allen and Feldman, in r²SCAN+rVV10 without spin, by our plane-wave PAW DFT code. That relaxed the cell's atoms again at its volume, to 0.003 eV/Å, and found its force constants by perturbation theory, at 300 eV and Γ. They were interpolated to 4×4×4 wavevectors, with the long-ranged forces of the Born charges. A mode's diffusivity sums its couplings to the others by the heat flux, and we gave that sum's delta function a Gaussian's standard deviation of 0.41 meV, which is four spacings of the lower half of the modes. The modes have Bose–Einstein statistics, and the structure is frozen at every temperature. Anharmonicity, the long free paths of sound waves, any electrons' heat and a film's interfaces are left out.", "known_error": "It usually reads low, and it failed its check on changes. For about 35 chalcogenide glasses and films at room temperature, it gave a median of about 0.75 of the measured value, and 0.6 to 1.15 for eight in ten. Most bulk selenides read about 0.7, as did Ge₂Sb₂Te₅, the best-measured film, while one laboratory's films and two Te-rich glasses mostly read high. It followed the changes among bulk Ge–Ga–Se glasses, but among like tellurides it did worse than assuming none. Other temperatures are unchecked, and many such glasses soften or crystallise below 600 K.", "at_300_k_w_per_m_k": 0.155, "along_x_y_and_z_at_300_k_w_per_m_k": [0.124, 0.185, 0.157], "by_temperature_w_per_m_k": {"100 K": 0.138, "150 K": 0.148, "200 K": 0.152, "250 K": 0.154, "300 K": 0.155, "400 K": 0.157, "500 K": 0.157, "600 K": 0.158}}, "dielectric_response": {"method": "Perturbation theory in r²SCAN+rVV10 by our DFT code, on one shifted k-point, with the ions' part from the harmonic modes at Γ. One soft mode can dominate that part in a cell.", "known_error": "These weren't checked against measurements, and defect levels in a quenched cell's gap can inflate them. In 99 chalcogenide cells the electronic constant was a median 6% above that of a method in VASP, and the static one 9%. In this cell, the program warned that the k-points may be too few for this response.", "electronic_dielectric_constant": 6.81, "static_dielectric_constant": 12.3, "mean_born_charges_e": {"Ge": 2.43, "In": 2.87, "Se": -1.37}}, "run_times": ["r²SCAN+rVV10 relaxation, perturbation theory with a field and Allen–Feldman sums in our DFT code (98 atoms): 929 s on 16 vCPUs (AMD EPYC)."]}